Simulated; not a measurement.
{"material": "amorphous SiO₂/largely crystalline HfO₂ with an oxide layer of 75% Sr and 25% Mg", "family": "dipole layers between amorphous silica and largely crystalline hafnia", "design": {"dopant": "Mg", "codopant": "Sr", "share": 75}, "added_cations_1e14_per_cm2": {"Mg": 1.81, "Sr": 5.44}, "method": "Learned potentials made this structure. NEP89 quenched the two films, and PET-MAD relaxed them, and then, with every mass set to 25 u, melted the middle of the stack at 5000 K, held it at 3200 K for 4.5 ps, cooled it to 1400 K in 9 ps and then to 100 K, and relaxed it. r²SCAN at 500 eV (PAW, Γ point, dipole correction) then relaxed it for up to 12 steps, towards 0.12 eV/Å. Atoms tagged 0 stayed where the potentials put them, and those tagged 2 moved as one body. The undoped stacks' and crystalline oxides' values were calculated beforehand in the DFT code, with the same PAW files. A threshold shift is the vacuum step of a blank, which is the same stack with a layer of HfO₂, less this stack's.", "check_against_measurements": "This method missed its check: for six elements, differences between mean shifts were 0.32 V off, where 0.25 was allowed and predicting no change gives 0.44. That supports a large change's direction, and not its size. The other quantities are unchecked. Measured with Sr alone, in other stacks: the most negative of five caps of unknown dose (Kirsch et al., Applied Physics Letters, 2008), whose shifts were 0.25 to 0.6 V in size (Sivasubramani et al., VLSI Symposium 2007).", "limits": "There is no silicon channel, gate metal or fixed charge, and the layer was put at the interface by hand. The potentials have no explicit long-range electrostatics. PET-MAD's energies favour large dipoles more than r²SCAN's do, so it probably exaggerates differences between layers. The slab's free faces can set its gap. The melt's height is fixed by an assumed volume for each oxide, which the added thickness mostly repeats.", "note": "This is one small glass. Its step scatters from glass to glass by 0.6 to 1.2 V, depending on the layer, so only the mean of many is a prediction. A state's shares are as the DFT code divides it among the atoms, and another division would give other shares.", "zero_of_the_shifts": "The blank only adds HfO₂ to HfO₂, which should shift nothing, yet its vacuum step lies 0.26 ± 0.05 V from that of the stack with no layer, for an unknown cause. So the zero of these shifts is unsure by about that much, and those from the blank were mostly more negative than the measured ones.", "threshold_shift_of_all_cells_V": {"mean": -1.016, "standard_error": 0.078, "cells": 127, "mean_from_the_stack_with_no_layer": -0.744}, "r2SCAN": {"vacuum_step_hafnia_less_silica_eV": -0.947, "slab_gap_eV": 3.94, "highest_filled_state_shares": {"O": 0.94, "Si": 0.0, "Hf": 0.05, "Mg": 0.01, "Sr": 0.0}, "lowest_empty_state_shares": {"O": 0.39, "Si": 0.0, "Hf": 0.6, "Mg": 0.0, "Sr": 0.0}, "threshold_shift_V": -0.914, "largest_force_left_eV_per_angstrom": 0.115, "dopants": {"Mg": {"effective_coordination_number": 4.13, "oxygen_bond_angstrom": 2.038, "share_of_its_oxygens_on_Si": 0.14, "share_of_its_oxygens_on_Hf": 0.86}, "Sr": {"effective_coordination_number": 5.03, "oxygen_bond_angstrom": 2.573, "share_of_its_oxygens_on_Si": 0.64, "share_of_its_oxygens_on_Hf": 0.41}}, "Si_O_Si_bridges": 43, "oxygens_on_one_Si": 11, "O_O_bonds": 0}, "structure_from_the_learned_potentials": {"cell_angstrom": [10.5, 10.5, 29.0], "elements": "O O O O Si O Si O O O O O Si O O Si Si Si O Si Si O O O Si O Si O O Si O O O Si O O O O O Si Si O O Si O O O O O Si Si O O O O O O Si Si O Si O O O Si Si O O Si O O Si O Hf Hf O O O O O O O O O O O O Hf O O Hf Hf O O O Hf Hf O O Hf O Hf Hf O Hf Hf Hf Hf O O Hf O Hf O O O O O O O O O O Hf O O O O Hf Hf Hf Hf O O O O Hf O Hf O O Hf O O Mg Sr Sr O Sr Sr O Sr O Sr O O O Mg O O", "tags": "0100111100100001010001101111000100100000111011001000101111110001101011012121122222111221122212221112111211211122221211112111212221121222222121111111111111111111", "positions_angstrom": [[7.958, 3.794, 7.748], [6.226, 8.496, 10.088], [5.118, 6.359, 5.448], [9.864, 5.05, 6.198], [2.877, 9.765, 9.637], [0.768, 2.887, 9.893], [3.678, 5.0, 10.602], [6.365, 1.89, 11.849], [9.252, 0.925, 7.9], [0.346, 1.408, 5.767], [4.673, 3.921, 11.546], [6.62, 9.999, 7.762], [1.799, 3.466, 8.711], [5.679, 4.941, 7.537], [5.818, 0.955, 5.589], [8.328, 6.382, 16.858], [1.825, 1.175, 6.444], [6.475, 7.048, 10.848], [1.164, 7.209, 6.655], [4.845, 2.131, 6.14], [5.746, 4.946, 5.904], [6.61, 3.534, 9.801], [8.94, 1.577, 12.646], [1.703, 10.051, 6.45], [1.027, 1.359, 10.514], [5.201, 6.057, 10.522], [10.405, 0.937, 13.243], [7.258, 4.291, 12.265], [5.318, 7.782, 7.778], [0.31, 5.913, 7.229], [3.46, 8.271, 6.103], [2.412, 4.653, 11.666], [8.858, 8.914, 8.929], [5.643, 9.071, 8.711], [2.51, 8.883, 10.967], [2.117, 8.838, 8.528], [7.311, 4.863, 5.44], [4.976, 3.59, 5.388], [1.847, 2.175, 7.732], [2.095, 8.552, 6.93], [9.321, 7.466, 9.497], [6.21, 9.406, 18.668], [7.962, 0.438, 10.407], [9.296, 1.217, 6.27], [0.346, 4.849, 13.251], [3.23, 3.946, 9.338], [4.357, 10.012, 9.029], [9.771, 6.56, 8.255], [8.078, 6.665, 10.227], [6.4, 3.652, 8.221], [5.002, 7.804, 6.178], [8.697, 2.614, 5.694], [0.162, 7.456, 10.454], [8.28, 0.032, 5.721], [10.465, 0.254, 10.01], [7.084, 10.199, 13.0], [2.755, 6.41, 10.046], [9.052, 0.017, 9.264], [7.599, 0.849, 11.975], [1.673, 6.986, 12.44], [6.719, 10.214, 6.125], [3.318, 1.574, 5.866], [5.481, 2.404, 7.65], [0.973, 1.491, 12.099], [1.856, 5.386, 12.986], [8.514, 4.124, 6.252], [2.434, 0.779, 9.974], [6.064, 8.851, 5.5], [6.199, 3.453, 11.388], [6.767, 7.238, 12.399], [1.253, 4.799, 7.962], [1.788, 7.394, 10.859], [6.152, 2.482, 21.788], [8.872, 6.194, 19.526], [7.617, 2.479, 23.181], [4.517, 6.201, 17.811], [7.994, 6.076, 15.351], [0.899, 5.982, 21.791], [0.899, 9.486, 21.788], [0.902, 2.485, 21.798], [8.875, 9.495, 21.59], [3.663, 7.736, 23.547], [4.197, 9.965, 17.437], [5.622, 8.3, 15.141], [0.078, 7.633, 15.324], [6.469, 4.227, 23.61], [3.626, 9.496, 21.592], [8.064, 9.061, 19.209], [1.823, 3.119, 19.216], [3.661, 4.234, 23.558], [5.039, 7.73, 22.082], [7.621, 5.979, 23.18], [4.511, 4.304, 19.726], [1.224, 7.734, 23.6], [8.877, 2.483, 21.599], [5.033, 0.732, 22.08], [0.732, 4.2, 18.07], [2.549, 0.471, 19.434], [3.752, 0.069, 14.37], [10.283, 0.735, 22.083], [9.78, 2.838, 17.596], [4.185, 9.508, 19.383], [1.016, 9.711, 19.426], [6.474, 7.73, 23.606], [3.432, 6.304, 19.466], [5.624, 10.125, 14.504], [7.622, 9.484, 23.177], [3.54, 2.32, 19.517], [8.03, 0.555, 18.6], [10.342, 9.845, 13.304], [2.371, 5.982, 23.177], [6.148, 9.481, 21.792], [2.37, 2.483, 23.185], [8.909, 4.234, 23.554], [4.507, 2.387, 17.755], [1.217, 0.732, 23.609], [5.042, 0.839, 19.952], [2.482, 8.253, 19.284], [0.603, 9.434, 17.574], [6.388, 0.73, 15.95], [8.908, 0.731, 23.555], [5.036, 4.447, 16.012], [6.978, 2.824, 18.516], [5.632, 4.352, 17.839], [6.466, 0.732, 23.606], [2.67, 7.421, 16.221], [3.659, 0.735, 23.554], [1.221, 4.236, 23.612], [10.286, 7.735, 22.078], [6.088, 0.886, 17.867], [0.868, 7.518, 17.039], [10.285, 4.231, 22.086], [10.117, 7.86, 19.843], [8.876, 5.985, 21.594], [8.913, 7.736, 23.547], [3.629, 5.98, 21.594], [2.37, 9.487, 23.175], [3.626, 2.487, 21.6], [5.033, 4.228, 22.085], [8.444, 7.873, 17.568], [6.15, 5.978, 21.795], [8.858, 2.291, 19.223], [7.472, 7.423, 20.068], [10.211, 0.718, 19.969], [3.162, 5.365, 16.01], [9.836, 3.731, 15.11], [5.734, 5.621, 13.891], [9.753, 4.299, 19.859], [8.639, 8.134, 13.846], [2.63, 1.64, 15.853], [0.383, 1.654, 14.6], [1.953, 8.767, 14.074], [7.439, 5.511, 17.978], [9.434, 4.439, 11.277], [1.697, 5.947, 18.483], [9.848, 5.853, 17.425], [4.794, 7.68, 20.053], [4.478, 8.065, 16.7], [1.673, 4.009, 16.35], [3.005, 5.476, 14.095]]}, "structure_after_r2SCAN": {"cell_angstrom": [10.5, 10.5, 29.0], "elements": "O O O O Si O Si O O O O O Si O O Si Si Si O Si Si O O O Si O Si O O Si O O O Si O O O O O Si Si O O Si O O O O O Si Si O O O O O O Si Si O Si O O O Si Si O O Si O O Si O Hf Hf O O O O O O O O O O O O Hf O O Hf Hf O O O Hf Hf O O Hf O Hf Hf O Hf Hf Hf Hf O O Hf O Hf O O O O O O O O O O Hf O O O O Hf Hf Hf Hf O O O O Hf O Hf O O Hf O O Mg Sr Sr O Sr Sr O Sr O Sr O O O Mg O O", "tags": "0100111100100001010001101111000100100000111011001000101111110001101011012121122222111221122212221112111211211122221211112111212221121222222121111111111111111111", "positions_angstrom": [[7.958, 3.794, 7.748], [6.22, 8.5, 10.081], [5.118, 6.359, 5.448], [9.864, 5.05, 6.198], [2.871, 9.77, 9.639], [0.74, 2.875, 9.85], [3.61, 5.037, 10.523], [6.16, 1.885, 11.717], [9.252, 0.925, 7.9], [0.346, 1.408, 5.767], [4.575, 4.013, 11.558], [6.62, 9.999, 7.762], [1.799, 3.466, 8.711], [5.679, 4.941, 7.537], [5.818, 0.955, 5.589], [7.712, 6.408, 16.608], [1.825, 1.175, 6.444], [6.418, 7.023, 10.781], [1.164, 7.209, 6.655], [4.845, 2.131, 6.14], [5.746, 4.946, 5.904], [6.593, 3.595, 9.811], [8.754, 1.67, 12.44], [1.703, 10.051, 6.45], [0.982, 1.357, 10.493], [5.168, 6.038, 10.383], [10.177, 1.052, 13.14], [7.144, 4.249, 12.302], [5.318, 7.782, 7.778], [0.31, 5.913, 7.229], [3.46, 8.271, 6.103], [2.265, 4.649, 11.488], [8.858, 8.914, 8.929], [5.643, 9.071, 8.711], [2.493, 8.898, 10.974], [2.117, 8.838, 8.528], [7.311, 4.863, 5.44], [4.976, 3.59, 5.388], [1.847, 2.175, 7.732], [2.095, 8.552, 6.93], [9.312, 7.468, 9.495], [5.496, 9.431, 18.388], [7.838, 0.456, 10.294], [9.296, 1.217, 6.27], [0.042, 4.864, 12.879], [3.251, 3.952, 9.275], [4.357, 10.012, 9.029], [9.771, 6.56, 8.255], [8.045, 6.663, 10.19], [6.4, 3.652, 8.221], [5.002, 7.804, 6.178], [8.697, 2.614, 5.694], [0.154, 7.505, 10.438], [8.28, 0.032, 5.721], [10.398, 0.261, 10.026], [6.882, 10.236, 12.861], [2.745, 6.466, 10.003], [9.007, 0.017, 9.245], [7.422, 0.873, 11.844], [1.676, 6.971, 12.424], [6.719, 10.214, 6.125], [3.318, 1.574, 5.866], [5.481, 2.404, 7.65], [0.877, 1.51, 12.073], [1.589, 5.317, 12.792], [8.514, 4.124, 6.252], [2.395, 0.775, 9.971], [6.064, 8.851, 5.5], [6.083, 3.477, 11.382], [6.615, 7.2, 12.338], [1.253, 4.799, 7.962], [1.765, 7.417, 10.848], [5.395, 2.526, 21.517], [8.183, 6.212, 19.29], [6.86, 2.524, 22.91], [3.892, 6.176, 17.537], [7.507, 6.035, 15.094], [0.142, 6.026, 21.52], [0.142, 9.531, 21.517], [0.144, 2.529, 21.527], [8.118, 9.539, 21.32], [2.906, 7.78, 23.276], [3.547, 10.039, 17.176], [5.02, 8.367, 14.839], [-0.31, 7.555, 15.076], [5.712, 4.272, 23.339], [2.869, 9.54, 21.321], [7.364, 9.077, 18.832], [1.154, 3.314, 19.064], [2.904, 4.278, 23.287], [4.282, 7.774, 21.811], [6.864, 6.023, 22.909], [3.855, 4.351, 19.497], [0.467, 7.779, 23.329], [8.12, 2.527, 21.328], [4.276, 0.776, 21.809], [0.066, 4.259, 17.81], [1.813, 0.532, 19.161], [3.435, 0.284, 13.905], [9.526, 0.779, 21.812], [9.104, 2.93, 17.318], [3.446, 9.567, 19.1], [0.283, 9.752, 19.166], [5.717, 7.774, 23.335], [2.794, 6.292, 19.204], [5.218, 10.187, 14.192], [6.864, 9.528, 22.906], [2.799, 2.351, 19.229], [7.323, 0.588, 18.33], [10.059, 9.966, 13.228], [1.614, 6.026, 22.906], [5.391, 9.526, 21.521], [1.613, 2.528, 22.914], [8.152, 4.278, 23.283], [3.831, 2.463, 17.499], [0.46, 0.776, 23.338], [4.318, 0.886, 19.676], [1.757, 8.311, 18.936], [-0.233, 9.398, 17.359], [5.782, 0.78, 15.712], [8.151, 0.776, 23.284], [4.527, 4.381, 15.759], [6.309, 2.851, 18.291], [5.012, 4.338, 17.62], [5.709, 0.776, 23.335], [2.198, 7.531, 16.006], [2.902, 0.779, 23.283], [0.464, 4.28, 23.341], [9.529, 7.779, 21.807], [5.378, 0.923, 17.623], [0.368, 7.562, 16.844], [9.528, 4.276, 21.815], [9.39, 7.891, 19.587], [8.119, 6.029, 21.323], [8.156, 7.78, 23.276], [2.872, 6.024, 21.323], [1.613, 9.531, 22.904], [2.869, 2.531, 21.329], [4.276, 4.273, 21.814], [7.643, 7.955, 17.134], [5.393, 6.022, 21.524], [8.194, 2.324, 18.939], [6.762, 7.453, 19.717], [9.495, 0.772, 19.696], [2.638, 5.521, 15.895], [9.331, 3.894, 14.752], [5.39, 5.66, 13.756], [9.051, 4.322, 19.61], [8.323, 8.246, 13.787], [2.561, 2.449, 14.929], [0.076, 1.874, 14.443], [1.66, 8.949, 13.981], [6.816, 5.521, 17.696], [9.175, 4.324, 10.981], [1.078, 6.008, 18.211], [9.222, 5.993, 17.252], [4.056, 7.732, 19.772], [4.008, 8.177, 16.495], [1.075, 4.189, 16.14], [2.595, 5.086, 14.013]]}, "run_times": ["melt and quench of 2 cells with the learned potential PET-MAD, 64 runs (160 atoms): 2,063 to 6,401 s each on 4 vCPUs (AMD EPYC, Intel Xeon).", "r²SCAN relaxation, 127 runs (160 atoms): 87 to 799 s each on 16 vCPUs (AMD EPYC, Intel Xeon).", "HSE06 single point, 4 runs (160 atoms): 402 to 529 s each on 16 vCPUs (AMD EPYC)."]}